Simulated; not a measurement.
{"material": "amorphous SiO₂/largely crystalline HfO₂ with an oxide layer of 75% Na and 25% Li", "family": "dipole layers between amorphous silica and largely crystalline hafnia", "design": {"dopant": "Li", "codopant": "Na", "share": 75}, "added_cations_1e14_per_cm2": {"Li": 1.81, "Na": 5.44}, "method": "Learned potentials made this structure. NEP89 quenched the two films, and PET-MAD relaxed them, and then, with every mass set to 25 u, melted the middle of the stack at 5000 K, held it at 3200 K for 4.5 ps, cooled it to 1400 K in 9 ps and then to 100 K, and relaxed it. r²SCAN at 500 eV (PAW, Γ point, dipole correction) then relaxed it for up to 12 steps, towards 0.12 eV/Å. Atoms tagged 0 stayed where the potentials put them, and those tagged 2 moved as one body. The undoped stacks' and crystalline oxides' values were calculated beforehand in the DFT code, with the same PAW files. A threshold shift is the vacuum step of a blank, which is the same stack with a layer of HfO₂, less this stack's.", "check_against_measurements": "This method missed its check: for six elements, differences between mean shifts were 0.32 V off, where 0.25 was allowed and predicting no change gives 0.44. That supports a large change's direction, and not its size. The other quantities are unchecked. No measured shift was compared for Li. No measured shift was compared for Na.", "limits": "There is no silicon channel, gate metal or fixed charge, and the layer was put at the interface by hand. The potentials have no explicit long-range electrostatics. PET-MAD's energies favour large dipoles more than r²SCAN's do, so it probably exaggerates differences between layers. The slab's free faces can set its gap. The melt's height is fixed by an assumed volume for each oxide, which the added thickness mostly repeats.", "note": "This is one small glass. Its step scatters from glass to glass by 0.6 to 1.2 V, depending on the layer, so only the mean of many is a prediction. A state's shares are as the DFT code divides it among the atoms, and another division would give other shares.", "zero_of_the_shifts": "The blank only adds HfO₂ to HfO₂, which should shift nothing, yet its vacuum step lies 0.26 ± 0.05 V from that of the stack with no layer, for an unknown cause. So the zero of these shifts is unsure by about that much, and those from the blank were mostly more negative than the measured ones.", "threshold_shift_of_all_cells_V": {"mean": -1.454, "standard_error": 0.088, "cells": 125, "mean_from_the_stack_with_no_layer": -1.189}, "r2SCAN": {"vacuum_step_hafnia_less_silica_eV": 0.202, "slab_gap_eV": 3.239, "highest_filled_state_shares": {"O": 0.91, "Si": 0.0, "Hf": 0.07, "Na": 0.0, "Li": 0.02}, "lowest_empty_state_shares": {"O": 0.72, "Si": 0.24, "Hf": 0.01, "Na": 0.03, "Li": 0.01}, "threshold_shift_V": -1.492, "largest_force_left_eV_per_angstrom": 0.691, "dopants": {"Li": {"effective_coordination_number": 3.61, "oxygen_bond_angstrom": 2.026, "share_of_its_oxygens_on_Si": 0.62, "share_of_its_oxygens_on_Hf": 0.38}, "Na": {"effective_coordination_number": 4.59, "oxygen_bond_angstrom": 2.41, "share_of_its_oxygens_on_Si": 0.4, "share_of_its_oxygens_on_Hf": 0.8}}, "Si_O_Si_bridges": 45, "oxygens_on_one_Si": 7, "O_O_bonds": 0}, "structure_from_the_learned_potentials": {"cell_angstrom": [10.5, 10.5, 28.0], "elements": "O Si O Si O O O Si Si Si Si O O O O O O O Si O O O O O O O O Si Si O O O Si Si Si Si O O O O O Si O Si Si O O Si O O O Si Si Si O O Si O O O O O O O O O O Si Si O O Si O O O Hf Hf O O O O Hf Hf O O Hf O O O Hf Hf O Hf O O O O O O Hf Hf Hf O Hf Hf O O O O O O O O O Hf Hf Hf O O O O Hf Hf O O O Hf O O Hf O Hf Hf O Hf O O O O Hf O O O O O Na O Na Na Li O O Na Na Na Li", "tags": "000111001000100001110011001000101100001100001110000111111100111110111110122111221122221221111121112222111211111111122221222222111121212122122222111111111111", "positions_angstrom": [[5.39, 8.342, 5.98], [2.246, 3.444, 6.064], [2.34, 6.485, 8.048], [3.575, 8.97, 11.023], [9.113, 5.172, 10.854], [6.222, 9.377, 13.032], [1.194, 2.421, 5.347], [0.856, 8.887, 6.563], [7.787, 4.43, 10.254], [4.861, 2.137, 6.679], [2.404, 6.354, 6.419], [0.125, 1.775, 7.672], [9.266, 9.974, 10.925], [1.341, 10.381, 6.125], [5.27, 7.155, 8.296], [6.27, 3.005, 6.691], [5.158, 4.375, 8.539], [3.193, 3.895, 10.068], [2.159, 1.157, 11.133], [5.867, 6.997, 12.581], [3.773, 2.955, 5.772], [7.704, 4.504, 8.574], [9.401, 1.309, 13.098], [4.081, 5.263, 11.788], [3.962, 6.274, 6.05], [1.108, 8.76, 8.16], [2.46, 8.008, 10.302], [6.443, 4.4, 7.543], [5.823, 9.786, 6.594], [7.312, 9.922, 6.005], [7.041, 0.513, 10.199], [1.628, 7.661, 5.824], [5.644, 5.422, 12.295], [6.665, 1.792, 11.121], [0.986, 2.712, 8.652], [5.941, 8.342, 9.151], [6.418, 5.698, 6.551], [5.719, 9.681, 8.223], [3.343, 0.05, 10.863], [10.148, 9.267, 13.362], [4.353, 1.982, 8.23], [0.433, 1.247, 6.168], [5.031, 0.62, 6.12], [8.786, 10.09, 6.558], [9.991, 0.034, 12.343], [4.986, 8.49, 10.421], [3.661, 8.488, 12.577], [1.553, 7.498, 9.062], [9.752, 8.802, 6.295], [9.444, 0.815, 5.706], [1.853, 4.984, 5.729], [2.808, 4.101, 11.854], [0.148, 5.13, 10.341], [5.128, 8.224, 13.317], [1.015, 0.326, 11.851], [2.604, 2.442, 12.007], [6.136, 0.314, 13.857], [5.304, 2.492, 10.569], [0.121, 3.906, 9.299], [8.699, 10.322, 8.173], [7.496, 8.447, 9.603], [6.507, 5.188, 10.904], [6.067, 4.631, 13.594], [0.379, 6.609, 9.705], [1.619, 1.691, 9.713], [2.088, 3.343, 7.663], [1.284, 4.872, 11.484], [8.191, 9.977, 9.707], [4.436, 3.124, 9.376], [7.818, 2.908, 10.809], [6.4, 1.435, 12.667], [5.295, 6.881, 6.694], [6.498, 5.765, 17.0], [7.701, 0.525, 22.649], [7.372, 9.275, 20.836], [4.907, 5.734, 18.358], [2.712, 9.367, 18.674], [9.132, 4.782, 17.548], [10.141, 0.53, 22.598], [4.844, 9.281, 20.64], [1.097, 3.655, 18.982], [0.171, 3.594, 17.186], [1.01, 4.025, 21.125], [2.45, 4.024, 22.651], [4.891, 7.529, 22.598], [8.846, 5.775, 22.225], [8.782, 7.609, 18.244], [7.7, 4.025, 22.653], [2.123, 2.275, 20.837], [7.371, 4.903, 15.16], [8.506, 2.011, 15.049], [1.151, 8.164, 18.871], [2.93, 4.109, 15.483], [6.246, 7.172, 19.088], [2.45, 0.524, 22.651], [8.896, 3.851, 14.338], [7.134, 3.016, 15.989], [2.568, 9.462, 16.597], [7.373, 2.276, 20.838], [3.595, 5.774, 22.226], [3.596, 9.273, 22.225], [6.26, 4.026, 21.126], [3.827, 5.654, 16.343], [7.852, 5.876, 18.613], [9.737, 9.315, 18.479], [2.122, 9.275, 20.836], [9.826, 1.973, 16.478], [2.091, 2.528, 16.808], [4.258, 2.684, 15.526], [1.04, 4.748, 15.874], [1.693, 7.625, 14.952], [6.44, 4.333, 19.086], [1.76, 0.664, 14.743], [3.798, 7.633, 18.063], [2.768, 2.404, 18.735], [1.009, 0.525, 21.125], [8.846, 2.275, 22.226], [10.141, 4.03, 22.595], [10.095, 2.282, 20.641], [8.444, 0.188, 18.73], [7.701, 7.525, 22.65], [1.01, 7.525, 21.123], [8.846, 9.275, 22.225], [2.45, 7.523, 22.649], [10.094, 9.284, 20.639], [10.094, 5.784, 20.64], [3.363, 0.956, 15.879], [8.195, 6.654, 14.973], [3.843, 0.786, 17.968], [0.83, 9.47, 15.043], [2.123, 5.774, 20.836], [3.344, 7.582, 16.076], [6.26, 7.525, 21.125], [1.392, 0.463, 19.042], [6.259, 0.524, 21.124], [3.888, 3.959, 18.471], [7.373, 5.774, 20.839], [10.141, 7.53, 22.596], [7.334, 0.322, 14.905], [3.595, 2.274, 22.227], [4.845, 2.281, 20.642], [4.89, 4.029, 22.598], [4.891, 0.526, 22.597], [4.844, 5.784, 20.641], [10.1, 9.344, 16.49], [7.231, 8.202, 16.394], [4.865, 7.94, 14.872], [1.939, 6.716, 12.933], [5.808, 2.612, 17.625], [8.766, 1.833, 19.285], [2.594, 4.37, 13.515], [4.689, 0.244, 14.542], [0.294, 3.313, 13.324], [8.247, 7.93, 13.198], [10.104, 6.656, 16.23], [4.139, 5.698, 9.641]]}, "structure_after_r2SCAN": {"cell_angstrom": [10.5, 10.5, 28.0], "elements": "O Si O Si O O O Si Si Si Si O O O O O O O Si O O O O O O O O Si Si O O O Si Si Si Si O O O O O Si O Si Si O O Si O O O Si Si Si O O Si O O O O O O O O O O Si Si O O Si O O O Hf Hf O O O O Hf Hf O O Hf O O O Hf Hf O Hf O O O O O O Hf Hf Hf O Hf Hf O O O O O O O O O Hf Hf Hf O O O O Hf Hf O O O Hf O O Hf O Hf Hf O Hf O O O O Hf O O O O O Na O Na Na Li O O Na Na Na Li", "tags": "000111001000100001110011001000101100001100001110000111111100111110111110122111221122221221111121112222111211111111122221222222111121212122122222111111111111", "positions_angstrom": [[5.39, 8.342, 5.98], [2.246, 3.444, 6.064], [2.34, 6.485, 8.048], [3.544, 8.89, 11.059], [9.13, 5.199, 10.845], [6.2, 9.399, 12.822], [1.194, 2.421, 5.347], [0.856, 8.887, 6.563], [7.808, 4.443, 10.242], [4.861, 2.137, 6.679], [2.404, 6.354, 6.419], [0.125, 1.775, 7.672], [9.223, 9.933, 10.858], [1.341, 10.381, 6.125], [5.27, 7.155, 8.296], [6.27, 3.005, 6.691], [5.158, 4.375, 8.539], [3.239, 3.959, 10.091], [2.163, 1.175, 11.09], [5.934, 6.935, 12.615], [3.773, 2.955, 5.772], [7.704, 4.504, 8.574], [9.285, 0.978, 13.267], [4.225, 5.08, 11.953], [3.962, 6.274, 6.05], [1.108, 8.76, 8.16], [2.435, 7.976, 10.308], [6.443, 4.4, 7.543], [5.823, 9.786, 6.594], [7.312, 9.922, 6.005], [7.029, 0.54, 10.146], [1.628, 7.661, 5.824], [5.792, 5.343, 12.349], [6.681, 1.813, 11.087], [0.986, 2.712, 8.652], [5.941, 8.342, 9.151], [6.418, 5.698, 6.551], [5.719, 9.681, 8.223], [3.248, -0.037, 10.94], [10.342, 9.034, 13.02], [4.353, 1.982, 8.23], [0.433, 1.247, 6.168], [5.031, 0.62, 6.12], [8.786, 10.09, 6.558], [9.951, -0.073, 12.262], [4.959, 8.47, 10.403], [3.672, 8.36, 12.581], [1.553, 7.498, 9.062], [9.752, 8.802, 6.295], [9.444, 0.815, 5.706], [1.853, 4.984, 5.729], [2.835, 4.095, 11.896], [0.171, 5.148, 10.317], [5.186, 8.213, 13.242], [0.808, 0.629, 11.704], [2.687, 2.423, 11.962], [6.067, 0.289, 13.73], [5.322, 2.501, 10.542], [0.121, 3.906, 9.299], [8.699, 10.322, 8.173], [7.488, 8.438, 9.589], [6.517, 5.227, 10.841], [6.501, 4.549, 13.496], [0.338, 6.623, 9.652], [1.764, 1.704, 9.62], [2.088, 3.343, 7.663], [1.345, 4.904, 11.4], [8.15, 9.978, 9.674], [4.426, 3.135, 9.374], [7.848, 2.922, 10.796], [6.452, 1.455, 12.629], [5.295, 6.881, 6.694], [6.525, 5.853, 16.605], [7.378, 0.602, 22.213], [7.05, 9.352, 20.399], [4.792, 5.783, 17.902], [2.476, 9.411, 18.338], [8.913, 4.901, 17.146], [9.819, 0.607, 22.162], [4.522, 9.359, 20.203], [0.842, 3.756, 18.579], [-0.047, 3.686, 16.739], [0.688, 4.102, 20.688], [2.127, 4.101, 22.214], [4.568, 7.607, 22.161], [8.524, 5.852, 21.788], [8.635, 7.752, 17.848], [7.378, 4.102, 22.217], [1.801, 2.352, 20.4], [7.718, 4.849, 15.188], [8.5, 1.692, 15.239], [0.886, 8.241, 18.408], [2.919, 4.198, 15.515], [6.045, 7.252, 18.645], [2.128, 0.601, 22.214], [9.419, 3.525, 14.787], [7.096, 2.887, 15.727], [2.445, 9.563, 16.266], [7.05, 2.354, 20.401], [3.273, 5.852, 21.789], [3.274, 9.351, 21.788], [5.938, 4.104, 20.689], [3.992, 5.826, 15.914], [7.718, 6.058, 18.299], [9.456, 9.564, 18.064], [1.8, 9.352, 20.4], [9.57, 1.863, 16.866], [1.812, 2.52, 16.393], [4.183, 2.688, 15.332], [1.172, 5.089, 15.964], [1.588, 7.656, 14.862], [6.156, 4.415, 18.642], [1.635, 0.662, 14.381], [3.556, 7.68, 17.764], [2.47, 2.471, 18.338], [0.687, 0.602, 20.689], [8.524, 2.353, 21.79], [9.819, 4.108, 22.158], [9.773, 2.359, 20.204], [7.952, 0.184, 18.384], [7.379, 7.602, 22.214], [0.688, 7.602, 20.686], [8.523, 9.352, 21.789], [2.128, 7.601, 22.212], [9.772, 9.362, 20.202], [9.772, 5.861, 20.203], [3.232, 1.007, 15.556], [8.567, 6.515, 14.643], [3.603, 0.88, 17.66], [0.745, 9.476, 14.834], [1.8, 5.851, 20.4], [3.32, 7.701, 15.798], [5.938, 7.602, 20.688], [1.086, 0.514, 18.618], [5.937, 0.602, 20.688], [3.56, 4.049, 17.775], [7.051, 5.852, 20.402], [9.819, 7.607, 22.159], [7.126, 0.164, 14.914], [3.273, 2.351, 21.79], [4.523, 2.358, 20.206], [4.568, 4.106, 22.161], [4.569, 0.604, 22.16], [4.522, 5.861, 20.204], [9.774, 9.649, 16.065], [7.362, 8.33, 15.822], [5.0, 8.114, 14.824], [1.118, 6.28, 13.251], [5.606, 2.578, 17.275], [8.671, 1.881, 18.579], [2.46, 4.322, 13.512], [4.543, 0.275, 14.228], [0.609, 2.599, 13.452], [8.381, 7.637, 12.761], [10.247, 6.848, 16.308], [4.394, 5.655, 9.882]]}, "run_times": ["melt and quench of 2 cells with the learned potential PET-MAD, 64 runs (156 atoms): 2,071 to 7,393 s each on 4 vCPUs (AMD EPYC, Intel Xeon).", "r²SCAN relaxation, 126 runs (156 atoms): 105 to 1,042 s each on 16 vCPUs (AMD EPYC, Intel Xeon).", "HSE06 single point, 4 runs (156 atoms): 309 to 415 s each on 16 vCPUs (AMD EPYC)."]}